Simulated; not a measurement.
{"formula": "Ca2(AsO4)Cl", "space_group": "Pbcm", "property": "electric field gradients and quadrupole couplings", "method": {"name": "r²SCAN", "program": "dft", "known_error": "In our tests on 74 crystals, 83 quadrupole couplings of various elements lay typically 10% from the measured ones, and within 25% four times in five, though small ones can be far off."}, "notes": ["The gradients are for atoms at rest. Vzz is the tensor's principal value of largest size. A coupling is the size of eQVzz/h, for the isotope's tabulated quadrupole moment Q (Stone, IAEA, INDC(NDS)-0833, 2021). A site's number counts its element's sites in the structure's order.", "The remaining notes are on the crystal's structure and ground state.", "The gap in r²SCAN is typically 20 to 30% too narrow, by our tests."], "structure": {"cell": {"a": 6.304, "b": 7.102, "c": 11.028}, "sites": [["Ca", "4c", 0.1238, 0.25, 0], ["Ca", "4d", 0.3606, 0.5241, 0.25], ["As", "4c", 0.6275, 0.25, 0], ["O", "8e", 0.2101, 0.5667, 0.0281], ["O", "8e", 0.4676, 0.2361, 0.6231], ["Cl", "4d", 0.009, 0.8036, 0.25]], "relaxed_in": "r²SCAN", "starting_structure": "a measured one from the Crystallography Open Database"}, "values": {"sites": {"Ca1": {"Vzz_1e21_V_per_m2": 3.52, "asymmetry": 0.62, "isotope": "43Ca", "quadrupole_coupling_size_MHz": 3.48, "highest_NQR_line_MHz": 0.715}, "Ca2": {"Vzz_1e21_V_per_m2": 2.85, "asymmetry": 0.36, "isotope": "43Ca", "quadrupole_coupling_size_MHz": 2.81, "highest_NQR_line_MHz": 0.594}, "As": {"Vzz_1e21_V_per_m2": 3.32, "asymmetry": 0.11, "isotope": "75As", "quadrupole_coupling_size_MHz": 25.0, "highest_NQR_line_MHz": 12.5}, "O1": {"Vzz_1e21_V_per_m2": 12.1, "asymmetry": 0.04, "isotope": "17O", "quadrupole_coupling_size_MHz": 7.46, "highest_NQR_line_MHz": 2.24}, "O2": {"Vzz_1e21_V_per_m2": 11.9, "asymmetry": 0.09, "isotope": "17O", "quadrupole_coupling_size_MHz": 7.34, "highest_NQR_line_MHz": 2.2}, "Cl": {"Vzz_1e21_V_per_m2": -4.63, "asymmetry": 0.24, "Vzz_axis": "at 82° to its shortest bond (to Ca)", "isotope": "35Cl", "quadrupole_coupling_size_MHz": 9.15, "highest_NQR_line_MHz": 4.62}}}, "ground_state": {"method": "r²SCAN", "program": "dft", "energy_above_hull_meV_per_atom": 0, "magnetic_order": "none"}, "notes_on_the_results": {"notes": ["By Löwdin's projections, Cl's p orbital along the axis of Vzz holds 1.90 electrons, and the two across it 1.83 each on average. These counts move charge from anions to cations, so they compare only between sites with like neighbours, and to about 0.03 electron. In our tests an imbalance of under 0.2 electron followed the gradient poorly."]}, "run_times": {"this_property": ["r²SCAN single point with electric field gradients (32 atoms, 72 k-points): 15 s on 16 vCPUs (AMD EPYC).", "r²SCAN single point (32 atoms, 72 k-points): 23 s on 16 vCPUs (AMD EPYC).", "Together these used 10 vCPU-minutes."]}}